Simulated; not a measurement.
{"formula": "La4IrIn3", "space_group": "P4/mmm", "property": "electric field gradients and quadrupole couplings", "method": {"name": "r²SCAN", "program": "our DFT code", "known_error": "In our tests on 74 crystals, none a known magnet or with a U, 83 quadrupole couplings lay typically 10% from the measured ones, but small ones can be far off, and in four salts with nearly degenerate d orbitals Fe's Mössbauer splittings were mostly 1.6 to 3 times too large."}, "notes": ["The gradients are for atoms at rest. Vzz is the tensor's principal value of largest size. A coupling is the size of eQVzz/h, for the isotope's tabulated quadrupole moment Q (Stone, IAEA, INDC(NDS)-0833, 2021). A site's number counts its element's sites in the structure's order. The gradients are calculated with harder PAW data than usual, which can change the gradients at elements other than Ir by about a tenth.", "Spin–orbit coupling is left out, which can move the gradients at and beside Ir and In. In our tests it moved some heavy elements' by next to nothing, and Bi's in Bi₂Se₃ by over half.", "The gradient at Ir is less sure than the known error says. In our repeats of gradients over 0.3 × 10²¹ V/m² that passed our other checks, our DFT code's and VASP's sizes differed by over a quarter at 17 of 48 sites of Ni and 12 of 44 of Ir, against 4% of all others.", "The gradients are those of the magnetic state, whose order, uneven filling of the orbitals or slight distortion can give a site a gradient or an asymmetry that the structure's symmetry forbids. Where it makes a site's atoms differ, the largest is given. An NQR line leaves out the hyperfine field of that order, which would split it."], "caution": "Some of these results are doubtful; see the notes after them.", "values": {"sites": {"La1": {"Vzz_1e21_V_per_m2": -1.02, "asymmetry": 0.0, "isotope": "139La", "quadrupole_coupling_size_MHz": 5.09, "highest_NQR_line_MHz": 1.09}, "La2": {"Vzz_1e21_V_per_m2": -6.27, "asymmetry": 0.0, "isotope": "139La", "quadrupole_coupling_size_MHz": 31.2, "highest_NQR_line_MHz": 6.69}, "In1": {"Vzz_1e21_V_per_m2": -12.8, "asymmetry": 0.0, "isotope": "115In", "quadrupole_coupling_size_MHz": 239, "highest_NQR_line_MHz": 39.8}, "In2": {"Vzz_1e21_V_per_m2": -12.3, "asymmetry": 0.0, "isotope": "115In", "quadrupole_coupling_size_MHz": 229, "highest_NQR_line_MHz": 38.2}}}, "structure": {"cell": {"a": 3.627, "c": 17.508}, "sites": [["La", "2g", 0, 0, 0.0985], ["La", "2g", 0, 0, 0.368], ["Ir", "1c", 0.5, 0.5, 0], ["In", "1d", 0.5, 0.5, 0.5], ["In", "2h", 0.5, 0.5, 0.2383]], "relaxed_in": "r²SCAN", "starting_structure": "a guess, made by putting other elements into a known structure and scaling its cell"}, "ground_state": {"method": "r²SCAN", "program": "our DFT code", "energy_above_hull_meV_per_atom": 67, "magnetic_order": "ferromagnetic", "kind_of_order_is_decided_in_this_method": false}, "notes_on_the_results": {"notes": ["At Ir, a coarser mesh of k-points changes the gradient by 11%.", "By Löwdin's projections, Ir's d orbitals hold 8.11 electrons, and dxy + dx²−y² − (dxz + dyz)/2 − dz² is −0.01, with z along the axis of Vzz. These counts move charge from anions to cations, so they compare only between sites with like neighbours, and to about 0.03 electron. A positive imbalance makes Vzz more positive, but uneven p orbitals, which aren't counted, often outweigh it.", "At La1, La2, In1 and In2, a coarser mesh of k-points may change the gradient by up to a quarter, or by 0.04 × 10²¹ V/m² where it is small.", "The remaining notes are on the crystal's structure and ground state.", "The magnetic order is undecided, since the lowest states are too close to rank with confidence. DFT often gives a metal weak moments that the real one lacks, so this one's may not be real."]}, "run_times": {"this_property": ["Our DFT code, r²SCAN single point with electric field gradients, 2 runs (8 atoms, spin-polarised, 800 eV cutoff): 4.3 min (800 k-points) and 5.1 min (1,734 k-points) on 16 vCPUs (AMD EPYC).", "Our DFT code, r²SCAN single point (8 atoms, 392 k-points, spin-polarised): 2.2 min on 4 vCPUs (AMD EPYC).", "Together these used 2.7 vCPU-hours."]}}